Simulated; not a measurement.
{"formula": "Mg3ZnS4", "space_group": "P-43m", "property": "Bader charges", "method": {"name": "r²SCAN, with Bader's analysis of the density", "program": "our DFT code", "known_error": "In our tests on over 100 crystals, our DFT code's and VASP's mean charges of an element differed by 0.01 e in the median, and by about 0.3 e at most, in perchlorates, where our DFT code's match a calculation with all the electrons."}, "notes": ["A Bader charge is not an oxidation state: in a salt it's usually smaller, and in an alloy it also counts how the atoms share the space.", "Our own script averages the atoms' charges, and gives any maximum of the density on a bond between two like atoms of a non-metal or metalloid to those atoms.", "The remaining notes are on the crystal's structure and ground state.", "The gap in r²SCAN is typically 20 to 30% too narrow, by our tests."], "values": {"mean_charges_e": {"Mg": 1.67, "Zn": 0.98, "S": -1.5}, "mean_basin_volumes_Å3": {"Mg": 6.3, "Zn": 13.6, "S": 35.6}}, "structure": {"cell": {"a": 5.594}, "sites": [["Mg", "3c", 0, 0.5, 0.5], ["Zn", "1a", 0, 0, 0], ["S", "4e", 0.2435, 0.2435, 0.2435]], "relaxed_in": "r²SCAN", "starting_structure": "a calculated one from the Alexandria database"}, "ground_state": {"method": "r²SCAN", "program": "our DFT code", "energy_above_hull_meV_per_atom": 35, "magnetic_order": "none"}, "run_times": {"this_property": ["Our DFT code, r²SCAN single point with Bader charges (8 atoms, 256 k-points): 8 s on 4 vCPUs (Intel Xeon)."]}}